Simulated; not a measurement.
{"formula": "Sr3CuFe2O8", "space_group": "Pmm2", "property": "lattice thermal conductivity", "of": {"temperature_K": 600}, "method": {"name": "the phonons' Boltzmann equation with three-phonon, four-phonon and isotope scattering but none by electrons or spins, and wave-like tunnelling between branches, on forces from r²SCAN+U", "program": "The DFT code, phono3py 4.13 and FourPhonon 1.3, with our own scripts for the force constants", "known_error": "In our tests near 300 K, some in PBEsol, crystals that were too anharmonic for this method or had imaginary modes came out at 0.3 to 4 times the measured value."}, "notes": ["The crystal is taken as perfectly ordered, and any mixing of its elements on one kind of site, as in a solid solution, would usually lower the conductivity, and greatly if their masses differ widely.", "An element's sites are numbered in the order in which the structure lists them.", "The supercells' electrons are smeared by 0.2 eV, which weakens any anomaly that comes from the Fermi surface.", "Wavevectors q are in the reciprocal axes of the conventional cell.", "The remaining notes are on the crystal's structure and ground state.", "r²SCAN binds monovalent Cu in oxides too weakly against divalent Cu and the metal, by about 0.1 eV for each Cu atom in our test against measurement. So it makes Cu₂O unstable against CuO and Cu, though the real one is stable.", "r²SCAN+U can choose the wrong magnetic order, or give one to a crystal that really has none."], "caution": "Some of these results are doubtful; see the notes after them.", "values": {"conductivity_W_per_m_K": null}, "structure": {"cell": {"a": 3.84, "b": 11.77, "c": 3.764}, "sites": [["Sr", "1a", 0, 0, 0], ["Sr", "2g", 0, 0.3271, 0.0011], ["Cu", "1d", 0.5, 0.5, 0.507], ["Fe", "2h", 0.5, 0.1663, 0.5], ["O", "1b", 0, 0.5, 0.537], ["O", "1c", 0.5, 0, 0.4997], ["O", "2g", 0, 0.1684, 0.5011], ["O", "2h", 0.5, 0.1715, 0.9999], ["O", "2h", 0.5, 0.3431, 0.4946]], "relaxed_in": "r²SCAN+U (U = 2.5 eV on Fe)", "starting_structure": "a calculated one, made by putting other elements into a structure from the Materials Project or the Crystallography Open Database and relaxing it with the learned potential PET-OMat"}, "ground_state": {"method": "r²SCAN+U", "program": "dft", "energy_above_hull_meV_per_atom": 22, "magnetic_order": "antiferromagnetic"}, "notes_on_the_results": {"notes": ["The conductivity isn't settled, since at 600 K the calculated widths of its phonons are on average 16.0% of their frequencies, counting none as over 100%, and we trust this perturbation theory only up to 8%. Without four-phonon scattering, whose calculated rates are unsure once they are so high, the mean width would be 9.2%. The fitted force constants give no imaginary phonon.", "The solution itself came to 1.63 W/(m K), as a mean over directions. That and the figures below may be far off, and count as no values. In our tests, crystals that were too anharmonic mostly came out at 0.4 to 0.9 times their measured conductivities, but CuI at 4 times. The force constants were fitted to the forces in 98 randomly displaced supercells, without the long-range forces of Born charges, which need a gap.", "By direction, the solution came to 1.98 W/(m K) along a, 1.24 along b and 1.67 along c.", "The forces are those of the antiferromagnetic state that was calculated, at 0 K. Heat that the spins carry is left out, and so is their scattering of phonons. That scattering would lower the lattice's part, above all where the spins are disordered. In r²SCAN+U the crystal has no gap, or one of under 0.1 eV. Heat that electrons carry, which is most of a good metal's, is left out, and so is their scattering of phonons. In our test, InAs, InSb and black phosphorus, whose calculated gaps are under 0.1 eV, came within 13% of their measured conductivities. Cu, TiC and θ-TaN came within 15% of the lattice's part in published calculations that have that scattering, but W was 4 times as high. Al was about 2 to 3.5 times as high as published even without it. TiN, HfN, TaC and NbC, which were checked for their high values, were 4 to 9 times as high as published lattice parts.", "The heat capacity is 3.25 MJ/(m³ K). In displacements as large as classical thermal motion's, the cubic forces are 27% of the harmonic ones. The strongest bonds set that figure, which says little of a loosely held atom. Over all the modes, most of which carry little heat, the phonons' widths are on average 16.0% of their frequencies, and would be 9.2% without four-phonon scattering. Four-phonon collisions make 27% of the scattering of those that carry the heat.", "Half of the heat is carried by phonons below 221 cm⁻¹, and nine tenths below 456, in a spectrum that reaches 612. Half is carried by free paths of over 0.70 nm, in modes that hold 7.8% of the heat capacity. Half is carried by phonons that are faster than 3.1 km/s, and half by those that live longer than 0.25 ps. These medians follow whichever modes still carry the heat, so more scattering can raise them.", "By frequency, in steps of 100 cm⁻¹ from zero, the shares of the heat are 29, 18, 14, 23, 12 and 5%. By branch, counted from the lowest at each wavevector, the first 6 carry 5, 21, 2, 2, 2 and 1%, and the other 36 together 66%.", "These are the 8 modes with the largest shares of the heat on this mesh of 507 wavevectors, each with its number of equivalent wavevectors, its frequency, speed and lifetime, and their joint share: branch 2 at q = (0, 1/3, 0), ×2, 40 cm⁻¹, 4.0 km/s, 10 ps, 4.5%; branch 2 at q = (0, 1/3, 1/13), ×4, 48 cm⁻¹, 3.9 km/s, 6.1 ps, 3.9%; branch 2 at q = (0, 0, 1/13), ×2, 27 cm⁻¹, 3.8 km/s, 9.5 ps, 2.5%; branch 2 at q = (1/13, 0, 0), ×2, 28 cm⁻¹, 4.1 km/s, 8.4 ps, 2.5%; branch 2 at q = (1/13, 0, 1/13), ×4, 34 cm⁻¹, 3.7 km/s, 2.1 ps, 0.9%; branch 2 at q = (2/13, 0, 0), ×2, 54 cm⁻¹, 3.7 km/s, 4.7 ps, 0.9%; branch 1 at q = (1/13, 0, 0), ×2, 27 cm⁻¹, 3.8 km/s, 3.3 ps, 0.9%; branch 2 at q = (0, 1/3, 2/13), ×4, 64 cm⁻¹, 3.5 km/s, 2.4 ps, 0.8%. The modes nearest Γ also stand for the longer waves that the mesh misses, so their shares, and those of the lowest frequencies, depend on the mesh. The four-phonon rates are sampled at random, so the lifetime and share of a mode that is scattered mostly that way can be far off.", "It would be 29% higher without four-phonon scattering, the same with one isotope of each element, and 1% lower by relaxation times, which treat every collision as resisting the flow. Tunnelling between modes gives 48% of it, or 0.78 W/(m K), which is left out of the shares of the heat above. Our own correction for the longest sound waves, which phono3py's mesh samples poorly, gives 4% of the conductivity. In grains of 100 nm, whose walls scatter every phonon, it is 1.58 W/(m K), or 97% as much. That includes 0.78 W/(m K) of tunnelling, which was calculated again with the walls' scattering added to the modes' widths. Of the heat in those grains, tunnelling aside, half is carried below 235 cm⁻¹ and nine tenths below 462, and the lowest three branches carry 24%. With tunnelling, the conductivity within such a grain is 1.95 W/(m K) along a, 1.18 along b and 1.63 along c. Tunnelling isn't calculated again for the mean values without four-phonon scattering and with one isotope of each element, but is held at 0.78 W/(m K).", "By the fitted force constants, the lowest optical mode at Γ is 61 cm⁻¹, moving the atoms mostly along c, with 74% of its kinetic energy on O (68% on O1) and 15% on Cu; and the lowest mode of the waves that double the cell, at q = (0, 1/2, 0), is 26 cm⁻¹, moving the atoms mostly along c, with 51% of its kinetic energy on Sr (30% on Sr2 and 21% on Sr1), 25% on O and 24% on Fe. Under 40 cm⁻¹ the fit can be off by tens of cm⁻¹, and can hide a weak instability. A mode can be low because its atoms are heavy, so these shares needn't show which atom is held most loosely.", "At 600 K its phonons are strongly damped. Heat then also shifts their frequencies, which is left out, and can change the value by a third or more.", "A separate calculation of its harmonic spectrum, by frozen waves, found no imaginary mode at its own wavevectors.", "The remaining notes are on the crystal's structure and ground state.", "Against the structure on which the magnetic orders were first compared, the lowest one's relaxation strains the crystal by up to 1.4% and shifts atoms by up to 0.13 Å.", "The crystal comes out as a metal with its U, which suits insulators: a U favours moments, and an order of charges or orbitals that would open a gap can be missed."]}, "run_times": {"this_property": ["Drawing of randomly displaced supercells: 2 s on 4 vCPUs (AMD EPYC).", "r²SCAN+U single point, 104 runs (spin-polarised): from 39 s (42 atoms, 30 k-points) to 3.1 min (70 atoms, 48 k-points) on 16 vCPUs (AMD EPYC), summing to 2.3 h.", "phono3py and FourPhonon, phonon Boltzmann transport with three-phonon scattering and randomly sampled four-phonon processes, after a fit of force constants to given forces (14 atoms, 507 three-phonon q-points): 3.7 min on 16 vCPUs (AMD EPYC).", "Together these used 37 vCPU-hours."]}}